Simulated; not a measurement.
{"formula": "CaAg2S2", "space_group": "P-3m1", "property": "dielectric response", "method": {"name": "r²SCAN perturbation theory, at 0 K", "program": "dft", "known_error": "In our tests against measurements, in r²SCAN, electronic permittivities over 5, in transition metals' compounds, were typically 16% too high (12 crystals), and static ones under 20 in those compounds were 13% off (10, mostly measured at room temperature)."}, "notes": ["In our tests on crystals that have gaps under 1.5 eV and no Pb or Bi, the electronic permittivity was up to 40% off.", "The indices and the reflectance, at normal incidence, hold well below the gap and above the vibrations, and the polarisability is by Clausius and Mossotti's relation. A single permittivity is a mean over directions, and the single index and the reflectance follow from the mean electronic permittivity. The principal indices are listed lowest first, and the birefringence is their spread.", "Tensors have x along a and y in the plane of a and b, and a Born tensor is that of the atom at its site's listed position, with a row for each direction of the field.", "The listed frequencies are harmonic, at Γ and transverse, with each degenerate set given once. Stability away from Γ wasn't calculated.", "The remaining notes are on the crystal's structure and ground state.", "r²SCAN puts Cu's and Ag's filled d levels too high, so such a compound's gap is typically 0.6 to 1.1 eV too narrow, and can close."], "caution": "Some of these results are doubtful; see the notes after them.", "values": {"static_permittivity": 14.5, "electronic_permittivity": 6.46, "ionic_permittivity": 8.06, "refractive_index": 2.54, "principal_refractive_indices": [2.512, 2.512, 2.597], "birefringence": 0.084, "reflectance_below_the_gap": 0.189, "electronic_polarisability_Å3_per_formula_unit": 16.0, "static_permittivity_tensor": [[14.3, 0, 0], [0, 14.3, 0], [0, 0, 15.0]], "electronic_permittivity_tensor": [[6.31, 0, 0], [0, 6.31, 0], [0, 0, 6.74]], "born_charges_e": [{"site": "Ag", "mean": 1.11, "tensor": [[1.13, 0, 0], [0, 1.13, 0], [0, 0, 1.05]]}, {"site": "Ca", "mean": 2.64, "tensor": [[2.56, 0, 0], [0, 2.56, 0], [0, 0, 2.81]]}, {"site": "S", "mean": -2.43, "tensor": [[-2.41, 0, 0], [0, -2.41, 0], [0, 0, -2.45]]}], "infrared_active_frequencies_cm-1": [91, 128, 201, 219], "permittivity_that_each_adds": [1.24, 1.18, 4.09, 1.56], "other_optical_frequencies_cm-1": [79, 85, 197, 259], "highest_polar_longitudinal_frequency_cm-1": 293}, "structure": {"cell": {"a": 4.175, "c": 6.862}, "sites": [["Ag", "2d", "1/3", "2/3", 0.3811], ["Ca", "1a", 0, 0, 0], ["S", "2d", "1/3", "2/3", 0.7755]], "relaxed_in": "r²SCAN", "starting_structure": "a calculated one, made by putting other elements into a structure from the Materials Project or the Crystallography Open Database and relaxing it with the learned potential PET-OMat"}, "ground_state": {"method": "r²SCAN", "program": "dft", "energy_above_hull_meV_per_atom": 21, "magnetic_order": "none"}, "notes_on_the_results": {"notes": ["The k-mesh may be coarse for the vibrations. It wasn't refined further, since a small error in their forces would change the static permittivity by under 4%.", "The least direct gap is only 1.28 eV in r²SCAN, whose gaps are usually too narrow, so the electronic permittivity and the figures that grow with it may be too large. In our tests r²SCAN's ε∞ was 7% above measurement in GaAs, but 29% in Cu₂O, whose band edge has d states.", "Of the 8.06 that the ions add to the mean permittivity, 4.09 comes from the vibration at 201 cm⁻¹ (kinetic energy 51% Ca and 49% S), 1.56 from that at 219 cm⁻¹ (72% Ca and 28% S) and 1.24 from that at 91 cm⁻¹ (37% Ca, 32% Ag and 31% S). The polar vibrations' mean frequency, weighted by what each adds and taken over inverse squares, is 151 cm⁻¹.", "The lowest optical vibration's kinetic energy is 94% Ag, and the highest one's 99% S.", "The structure's symmetry forbids piezoelectricity."]}, "run_times": {"this_property": ["r²SCAN DFPT Γ-point phonons, permittivity and Born charges with their ground state (5 atoms, 288 k-points, further k-points of its own for the field's response): 34 s on 16 vCPUs (AMD EPYC)."]}}